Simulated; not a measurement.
{"formula": "Sc3PtZn3Si2", "space_group": "P-62m", "property": "orbital make-up of the electronic states", "method": {"name": "r²SCAN, with Löwdin's projections of the states", "program": "our DFT code", "known_error": "In our tests on 61 crystals, our DFT code and VASP agreed within 0.05 eV on a centre and 1 point on a share nine times in ten, but another choice of orbitals often changes a share by 10 to 60% of itself, and typically moves a centre by 0.1 eV, or by 0.3 for an early metal's d and 0.7 for a metal's p."}, "notes": ["Our DFT code projects the states on free atoms' orbitals, made orthogonal by Löwdin's method, and our own script averages over energy, so counts and shares are approximate.", "A shell's centre is the mean energy of the middle 80% of its filled states, over all its element's atoms, and its marks are the means around their 10% and 90% points. Its count includes its share of the bonds, so a formally empty shell has one too.", "In our tests against measurement (in arXiv:1505.05245 and arXiv:2007.11150), r²SCAN put the d states of Zn and Cd 1.6 to 3.2 eV too high.", "Energies are from the Fermi level, and states are counted down to −12 eV, or −17 for Sc 3d, Zn 3d and Si 3p. A shell may have gaps between its marks, so its centre is a mean and needn't be a level. Weight in a distant band can pull a mark far out, and the centre too.", "Densities of states are of both spins, and are converged to about 5%, except beside narrow peaks and in dips. Those at the Fermi level are averaged over about 0.1 eV, so beside a steep edge they take in its tail.", "The rest of the states lies in shells that aren't named, such as most elements' outer s, or in no orbital, as between the atoms. Most metals' empty p shells aren't projected on, so their neighbours' counts and shares take in part of that weight.", "The d shell of Sc is wide enough to take in part of the neighbours' states, so its weight in the filled states and at the Fermi level can be too high.", "These states are calculated without spin–orbit coupling, which would split Pt 5d."], "structure": {"cell": {"a": 6.561, "c": 4.056}, "sites": [["Sc", "3f", 0.4181, 0, 0], ["Pt", "1a", 0, 0, 0], ["Zn", "3g", 0.752, 0, 0.5], ["Si", "2d", "1/3", "2/3", 0.5]], "relaxed_in": "r²SCAN", "starting_structure": "a guess, made by putting other elements into another crystal's structure, and relaxing or resizing it with learned potentials"}, "values": {"filled_shells": {"Sc 3d": {"electrons_per_atom": 2.0, "centre_eV": -2.09, "lower_mark_eV": -6.1, "upper_mark_eV": -0.3}, "Pt 5d": {"electrons_per_atom": 9.2, "centre_eV": -3.48, "lower_mark_eV": -5.3, "upper_mark_eV": -2.2}, "Zn 3d": {"electrons_per_atom": 9.9, "centre_eV": -7.37, "lower_mark_eV": -7.7, "upper_mark_eV": -7.0}, "Si 3p": {"electrons_per_atom": 3.7, "centre_eV": -2.82, "lower_mark_eV": -6.1, "upper_mark_eV": -1.1}}, "states_at_the_fermi_level_per_eV_per_atom": 0.37, "mean_states_per_eV_per_atom_in_ranges_from_the_fermi_level": {"−1.5 to 0 eV": 0.47, "−0.3 to 0 eV": 0.41, "0 to 0.3 eV": 0.32, "0 to 1.5 eV": 0.43}, "shares_at_the_fermi_level_percent": {"Sc 3d": 59, "Si 3p": 9, "Pt 5d": 3, "Zn 3d": 1, "the rest": 28}, "states_at_the_fermi_level_per_eV_per_atom_of_its_element": {"Sc 3d": 0.66, "Pt 5d": 0.1, "Zn 3d": 0.012, "Si 3p": 0.16}}, "ground_state": {"method": "r²SCAN", "program": "our DFT code", "energy_above_hull_meV_per_atom": 0, "magnetic_order": "none"}, "notes_on_the_results": {"notes": ["Within 1.5 eV of the Fermi level the density of states, per eV and atom and averaged over about 0.1 eV, is highest (0.97) at +1.45 eV. Within 1.5 eV of the Fermi level it is lowest (0.26) at +0.45 eV."]}, "run_times": {"this_property": ["Our DFT code, r²SCAN single point with density of states (9 atoms, 324 k-points, 2,304-point k-mesh for the density of states): 19 s on 16 vCPUs (AMD EPYC)."]}}